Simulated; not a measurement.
{"formula": "BaGd2CrO5", "space_group": "Immm", "property": "band gap", "method": {"name": "HSE06, without phonons or spin–orbit coupling", "program": "dft", "known_error": "In our tests HSE06 and r²SCAN disagreed on which magnets are half-metals, as on Co₂MnSi and Co₂FeSi, and we have no test of one spin's gap against measurement."}, "notes": ["HSE06 exaggerates a metal's splitting of the spins, and can make a half-metal of one that really has no such gap, or no moments.", "The calculation keeps the crystal's symmetry, so it could miss a gap that needs orbitals or charges to order, or atoms to pair.", "The remaining notes are on the crystal's structure and ground state.", "r²SCAN+U can choose the wrong magnetic order, or give one to a crystal that really has none."], "caution": "The crystal's structure or ground state is in some doubt; see the notes after the results.", "structure": {"cell": {"a": 3.843, "b": 5.848, "c": 11.147}, "sites": [["Ba", "2a", 0, 0, 0], ["Gd", "4j", 0.5, 0, 0.2881], ["Cr", "2c", 0.5, 0.5, 0], ["O", "2d", 0.5, 0, 0.5], ["O", "8l", 0, 0.2298, 0.3627]], "relaxed_in": "r²SCAN+U (U = 1 eV on Cr)", "starting_structure": "a guess, made by putting other elements into a structure that a learned potential had relaxed, and scaling its cell"}, "values": {"band_gap_eV": 0.0, "gap_of_one_spin_eV": 3.6, "sizes_of_the_largest_moments_within_atomic_spheres_μB": {"Gd": 6.93, "Cr": 2.3}}, "ground_state": {"method": "r²SCAN+U", "program": "dft", "energy_above_hull_meV_per_atom": 102, "band_gap_eV": 0.0, "magnetic_order": "ferrimagnetic", "kind_of_order_is_decided_in_this_method": false}, "notes_on_the_results": {"notes": ["The valence and conduction bands overlap, by at least 0.14 eV.", "It is a half-metal in HSE06: the minority spin has a gap of 3.60 eV, with the Fermi level about 3.4 eV above the gap's lower edge.", "In r²SCAN+U it isn't a half-metal.", "The remaining notes are on the crystal's structure and ground state.", "Started from a learned potential's guess instead, DFT relaxes the crystal into another form, with space group Immm and 14.51 Å³ per atom, which is 16 meV per atom lower, and which the energy above the hull doesn't count.", "The lowest calculated mixture of competing phases rests on the fitted energy of Cr, with which that metal's compounds are usually off by 0.1 eV for each of its atoms, and seldom by over 0.3. Alloys and other metal-rich compounds of Cr are left out in r²SCAN+U, and one of them might lower the mixture.", "The crystal comes out as a metal with its U, which suits insulators: a U favours moments, and an order of charges or orbitals that would open a gap can be missed."]}, "run_times": {"this_property": ["HSE06 single point with band energies, 2 runs (9 atoms, 135 k-points, bands at 15 k-points, spin-polarised): 50 to 60 s each on 16 vCPUs (Intel Xeon).", "PBEsol+U single point, 2 runs (9 atoms, 32 k-points, spin-polarised): 8 to 10 s each on 4 vCPUs (Intel Xeon).", "PBEsol+U search for the lowest filling of the orbitals (9 atoms, 32 k-points, spin-polarised, light settings): 18 s on 4 vCPUs (Intel Xeon).", "Together these used 32 vCPU-minutes."]}}